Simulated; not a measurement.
{"molecule": "PbI2", "what": "The cross section and rate for the ionisation of lead diiodide by electrons, with its polarisability, in the gas", "formula": "I2Pb", "about": "Each species is calculated as one molecule in vacuum, in its lowest form found. Molecules are chosen to fill series, and some have never been made.", "series": ["The ions of MI2, in the gas", "The ions of PbX2, in the gas", "The ions of PbIₙ, in the gas"], "method": {"structure": "The lowest form found of the neutral, a singlet, from starts that the learned potential OrbMol-v2 proposed. It was relaxed in ωB97X-D3(BJ), in PySCF.", "cross_section": "The binary-encounter-Bethe (BEB) model of Kim and Rudd (Phys. Rev. A 50, 3954), a formula with no fitted constant, on the binding and kinetic energies of Hartree–Fock orbitals from PySCF 2.15.1. Those are in def2-TZVP. The level with the largest share (90%) of the orbital that ωB97X-D3(BJ)'s ion lacks is moved to ωB97M-V's vertical ionisation energy, as is any that lies above that, and the others keep Hartree–Fock's energies, which are often too deep. The rates depend strongly on those levels, so they're rougher than the peak. It's the total over all the ions that a collision gives, but leaves out excitation followed by autoionisation. Orbitals of like energies are listed together. Atoms beyond Ne have that basis uncontracted, and SBKJC core potentials, after Huo and Kim (Chem. Phys. Lett. 319, 576). Ionisation from those cores is left out. Pb's 5d shell would add 13% to PbF2's peak.", "on_G₀W₀'s_levels": "The same sum, on ωB97X-D3(BJ)'s orbitals in that basis, with their binding energies from PySCF's G₀W₀ (density-fitted, by analytic continuation), and with no level moved. Each estimates a band of the photoelectron spectrum, without spin–orbit coupling, though beyond about 20 eV a real band often breaks up into satellites. Levels that DFT puts deeper than 40 eV only keep DFT's energies, and are marked so. A level's make-up is Löwdin's, in the free atoms' orbitals.", "dipole_and_polarisability": "ωB97M-V without its VV10 term, in PySCF, with all electrons in x2c-TZVPPall and diffuse functions. The polarisability is the electronic part alone, from the dipole in small static fields."}, "checks_against_measurements": ["On 13 measured peak cross sections of main-group molecules (etchants, CO2 and halides of Si, Ga, Ge and Sn), BEB on Hartree–Fock's levels is off by a mean of 1.54 Å² (20.6%), and it misses the limits that were set beforehand (20% in values, 50% in their differences, and 85% of those with the right sign). Its mean signed error is -9.8%, and its largest is 3.71 Å². Its differences between related molecules are 38% off, and 10 of the 11 that are clearly not zero have the right sign. On those 13, BEB on G₀W₀'s levels is off by 22.7%, and misses the limits too. On 7 more (alcohols, oxides of nitrogen and C2H2), which are too few to judge, the two are off by 12.5% and 20.6%, or 16.1% and 19.5% with a rough value for SiMe4.", "The rates, and the cross sections away from the peak, aren't checked.", "On 240 measured photoelectron bands up to 20 eV, of 50 small closed-shell molecules with no metal (matched in order), G₀W₀ is off by a mean of 0.24 eV (1.6%) and at most 1.0 eV, which passes the limit of 3% that was set beforehand. On 58 measured first bands of closed shells, many with heavy atoms, G₀W₀ is off by a mean of 0.15 eV (1.3%) and at most 0.5 eV, which passes the limit of 3% that was set beforehand. Radicals' aren't checked.", "On 16 measured polarisabilities (of hydrides, halides, three metallocenes and OsO4), ωB97M-V is off by a mean of 0.31 Å³ (3.6%), which passes the limit of 6% that was set beforehand, as do its trends. It had no case like this one, so this counts as unchecked."], "vertical_ionisation_energy_eV": {"ωB97M-V": 8.9, "PBE0-D3(BJ)": 8.76, "r²SCAN-D4": 8.7, "B2GP-PLYP-D3(BJ)": 8.84, "CCSD(T)": 8.86}, "Hartree–Fock_orbitals_[binding_eV,kinetic_eV,electrons]": [[9.3, 13.0, 2, "moved to the ionisation energy"], [9.6, 13.7, 2], [9.9, 12.7, 2], [10.5, 11.4, 2], [10.8, 11.1, 2], [11.3, 12.1, 2], [17.2, 9.4, 2], [23.6, 10.2, 2], [24.4, 8.9, 2]], "BEB_cross_section_Å²": {"10 eV": 0.411, "12 eV": 2.45, "15 eV": 5.76, "20 eV": 9.66, "30 eV": 13.7, "50 eV": 15.4, "70 eV": 14.8, "100 eV": 13.3, "200 eV": 9.42, "500 eV": 5.06, "1000 eV": 2.96}, "its_peak": {"eV": 50, "Å²": 15.4}, "BEB_rate_coefficient_for_Maxwellian_electrons_m³_per_s": {"kT = 2 eV": {"value": 1.1e-15, "with_the_methods'_highest_and_lowest_ionisation_energies": [1.1e-15, 1.1e-15]}, "kT = 3 eV": {"value": 7.3e-15, "with_the_methods'_highest_and_lowest_ionisation_energies": [7.3e-15, 7.5e-15]}, "kT = 5 eV": {"value": 3.7e-14, "with_the_methods'_highest_and_lowest_ionisation_energies": [3.7e-14, 3.8e-14]}, "kT = 10 eV": {"value": 1.5e-13, "with_the_methods'_highest_and_lowest_ionisation_energies": [1.5e-13, 1.5e-13]}}, "on_G₀W₀'s_levels": {"G₀W₀_levels_[binding_eV,kinetic_eV,electrons,make-up]": [[9.2, 13.6, 4, "88% I 5p"], [9.5, 12.9, 2, "100% I 5p"], [10.0, 11.4, 2, "86% I 5p"], [10.4, 11.1, 2, "77% I 5p"], [10.9, 12.2, 2, "78% I 5p"], [16.2, 9.7, 2, "65% Pb 6s"], [20.5, 10.5, 2, "91% I 5s"], [21.1, 8.9, 2, "79% I 5s"]], "BEB_cross_section_Å²": {"10 eV": 0.524, "12 eV": 2.94, "15 eV": 6.4, "20 eV": 10.5, "30 eV": 14.8, "50 eV": 16.6, "70 eV": 15.8, "100 eV": 14.2, "200 eV": 9.97, "500 eV": 5.34, "1000 eV": 3.11}, "its_peak": {"eV": 49, "Å²": 16.6}, "BEB_rate_coefficient_for_Maxwellian_electrons_m³_per_s": {"kT = 2 eV": 1.3e-15, "kT = 3 eV": 8.2e-15, "kT = 5 eV": 4.1e-14, "kT = 10 eV": 1.6e-13}, "agreement": "Its first level, at 9.15 eV, is 1% below ωB97M-V's vertical ionisation energy without its spin–orbit shift. Its peak is 7% above that on Hartree–Fock's levels, and its rate at kT = 3 eV is 13% above theirs."}, "in_ωB97M-V": {"dipole_moment_D": 3.6, "mean_polarisability_Å³": 17.9}, "atoms_in_ωB97X-D3(BJ)_Å": "Pb 0.000 0.000 0.000; I -2.368 -1.299 0.480; I 1.150 -1.809 -1.712", "run_times": ["ωB97X-D3(BJ) relaxations of a neutral species, with its vibrations, and its single points in four functionals and with spin–orbit coupling, and its ions at that structure, its Hartree–Fock orbitals and its dipole in small fields, in PySCF (3 atoms): 399 s on 8 vCPUs (AMD EPYC).", "ωB97X-D3(BJ) single points of a neutral and its cation, with the neutral's Hartree–Fock orbitals and G0W0 levels, in PySCF (3 atoms): 34 s on 4 vCPUs (AMD EPYC)."]}